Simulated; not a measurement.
{"property": "core-level binding energies and their shifts (XPS)", "surface": "bare β-Si₃N₄(0001)", "species": "Si2Cl6 (hexachlorodisilane), adsorbed whole. 2 of its Si are each bonded to 1 N of the surface; 3 of its Cl are each bonded to 1 Si of the surface.", "structure_from": "r²SCAN+rVV10 in our DFT code relaxed it, after a search with a learned potential. It's the lowest structure found in which the adsorbate stays whole, but the search also met a lower product of a reaction. In that functional it lies at -3.81 eV from the clean slab and the free adsorbate.", "series": ["Core levels after adsorption of Si2Cl6 on β-Si₃N₄(0001), changing how the surface is ended"], "slab": "The slab was cut from the bulk crystal, with five atomic planes. Its lowest layers are held at the bulk's places, and their cut bonds are capped with H. Its top was annealed with the learned potential PET-MAD-S 1.6, and r²SCAN+rVV10 then chose among several forms. Here its cell has 47 Si, 60 N, 18 H and 6 Cl in all, on 1.50 nm², which makes 0.67 of the added species per nm². This is the cleaved face, whose threefold Si and twofold N atoms have states in the gap. The crystal's own narrow channels run straight through the slab, to its held back. The clean face is metastable, as a rearranged form of a slab of 123 atoms lies about 1.5 eV lower in r²SCAN+rVV10.", "definition": "A binding energy is the energy that takes one electron out of that atom's core shell, with the other electrons relaxed and the nuclei held, as in the main line of an X-ray photoelectron spectrum (XPS). It counts from the clean face's vacuum level, with the substrate's own lines held where they are on the clean face, as spectra are aligned in practice. A measured spectrum counts from the sample's Fermi level, and so lies several eV lower, so it's the distances between the lines here, the substrate's included, that compare with one. A shift is this line less the other, so that a positive one is a higher binding energy. Its initial-state part is the change in the depth of the shell's Kohn–Sham level without a hole, and its final-state part is the rest, which is negative where the hole is better screened. Satellites, multiplets and vibrations are left out.", "method": "Plane-wave PAW DFT in VASP 6.6.1, in r²SCAN, HSE06 and PBEsol, all on that one structure, with a cutoff of 450 eV, real-space projectors, Gaussian smearing of 0.05 eV, the Γ point, and the Coulomb kernel cut off across the vacuum. The PAW files are Si_GW, N_GW, H and Cl_GW. Each energy is the difference of two self-consistent total energies, with and without the hole (ΔSCF). The hole is spherical and has no spin, and the rest of the core is frozen. The runs have no spin. The electron leaves the slab. Our own classical correction turns the thin slab, with a hole in every cell, into a thick solid with one hole. It treats the hole as a charge in a layered dielectric (after Komsa and Pasquarello, Phys. Rev. Lett. 110, 095505, 2013), whose permittivity is the slab's own answer to a field in r²SCAN. With a hole the bands' fillings are held, with few or no empty bands, so VASP's warnings of too few bands and of their order are expected. The energy is minimised until a step gains under 3 meV, or for at most 16 steps (twice, if those still gain over 30), in PBEsol from the ground state's orbitals, and then in each other functional from the last one's. That aims at the state which grows out of the ground state, though where the hole pulls an empty level down, electrons can drift into it. Charges are Bader's, from critic2, and count the hole's own. They're only a rough guide to a shift, since a hole makes its atom's basin swell, and the border between two atoms of one element moves easily. So a species' gain of Bader electrons overstates what the hole draws from the slab, most of all where its atom is bonded to the surface. A bond here is a distance within about 0.4 Å of the sum of two covalent radii.", "scale": "The calculation gives only differences, so each functional is made to match one measured line of each element, which no shift depends on: Si 2p3/2 at 107.1 eV in SiH4 gas (our estimate from the 107.3 eV that Ozaki et al., 2016 give for Si 2p, which we take for the doublet's centre); Cl 2p3/2 at 207.39 eV in HCl gas (as given by Beach, 1985); N 1s at 405.52 eV in NH3 gas (as given by Jana and Herbert, 2023).", "known_errors": "Our lab check was on OH, water and small molecules on oxides, half of them on TiO₂. r²SCAN missed 14 measured shifts between two lines of one element in one sample by 0.30 eV on average, or 11% of their mean size (HSE06 by 0.31 eV and PBEsol by 0.29 eV), and by 1.1 at most, and had the right sign in 14 of the 14 of 0.2 eV or more. It missed 4 distances between lines of unlike elements by 0.34 eV on average, or 0.16% (HSE06 by 0.26 eV and PBEsol by 0.53 eV), and by 0.5 at most. That met our own marks. It had no case like this one, with such a species on this sort of substrate, so these values' errors may be larger. On the molecules by which we chose the PAW files, r²SCAN's shifts differed on average from those of all-electron PySCF, whose whole core relaxes, by 0.18 eV for Si (7%; 6 molecules; 0.11 eV in the final-state part alone), 0.09 eV for Cl (3%; 7 molecules; 0.03 eV in the final-state part alone) and 0.04 eV for N (1%; 8 molecules; 0.02 eV in the final-state part alone). In tests on a few insulators and semiconductors, a line moved by 0.03 eV on average and 0.16 at most with the holes twice as far apart, at the same coverage (21 holes, in PBEsol); by 0.03 eV on average and 0.10 at most with a thicker slab (9 holes, in PBEsol); by 0.01 eV on average and 0.08 at most with a finer k-mesh (15 holes, in PBEsol); by 0.03 eV on average and 0.13 at most with a cutoff of 600 eV and exact projectors (9 holes, in r²SCAN). Between our thin slabs of one compound, the distance of the substrate's own lines from each other varies by up to about 0.4 eV (0.7 in SrTiO₃). No shift of a surface species from a free molecule was checked against measurements, and such a one also has the error of the face's vacuum level. The lines are for this coverage, and include the field of the species in the other cells. In three PBEsol tests outside metals, a quarter of the coverage moved a line by 0.14 to 0.37 eV, or 14 to 27% of the species' change to the vacuum level. A line also depends on its structure: bonds 0.02 Å shorter moved one molecule's Hf 4f by 0.22 eV.", "doubts_on_the_structure": ["It counts as whole, but has 1 Si–Cl bond stretched by over 18%, and so has gone part of the way to a reaction."], "substrate": {"about": "Its own lines are of a hole on one atom near the clean slab's middle, which is only 3 Å under its outermost atoms, moved by their initial-state shifts to the mean of that element's atoms there.", "binding_energy_eV": {"Si 2p3/2": {"r²SCAN": 106.81, "HSE06": 106.81, "PBEsol": 106.73}, "N 1s": {"r²SCAN": 402.64, "HSE06": 402.66, "PBEsol": 402.81}}, "standard_deviation_of_those_atoms'_levels_in_r²SCAN_eV": {"Si": 0.15, "N": 0.25}, "electronic_permittivity_in_the_slab's_middle_in_r²SCAN": 4.3, "change_of_the_vacuum_level_from_the_clean_face's_in_r²SCAN_eV": 0.32}, "lines": [{"line": "Si 2p3/2", "atom": "Si1", "which_is": "Si in Si2Cl6, bonded to 3 Cl and Si, and to N of the surface", "atoms_like_it_with_itself": 2, "bond_lengths_ang": {"Cl": [2.06, 2.24, 2.48], "Si": [2.42], "surface N": [1.75]}, "height_over_the_clean_face's_outermost_heavy_atom_ang": 1.3, "binding_energy_eV": {"r²SCAN": 107.72, "HSE06": 107.87, "PBEsol": 107.61}, "shifts": [{"from": "the substrate's own line", "eV": {"r²SCAN": 0.91, "HSE06": 1.06, "PBEsol": 0.88}, "initial-state_part_in_r²SCAN_eV": 1.35, "final-state_part_in_r²SCAN_eV": -0.44}, {"from": "free Si2Cl6's Si bonded to 3 Cl and Si", "eV": {"r²SCAN": -1.46, "HSE06": -1.42, "PBEsol": -1.44}, "initial-state_part_in_r²SCAN_eV": -0.05, "final-state_part_in_r²SCAN_eV": -1.41}], "in_r²SCAN": {"bader_charge_without_and_with_the_hole_e": [2.02, 1.43], "species'_gain_of_bader_electrons_with_the_hole": 0.46, "range_of_the_like_atoms'_initial-state_shifts_from_this_one_eV": [0.0, 0.33], "correction_for_the_hole's_images_already_included_eV": 2.11}}, {"line": "Cl 2p3/2", "atom": "Cl2", "which_is": "Cl in Si2Cl6, bonded to Si, and to Si of the surface", "atoms_like_it_with_itself": 1, "bond_lengths_ang": {"Si": [2.48], "surface Si": [2.08]}, "height_over_the_clean_face's_outermost_heavy_atom_ang": 1.5, "binding_energy_eV": {"r²SCAN": 205.49, "HSE06": 205.47, "PBEsol": 205.48}, "shifts": [{"from": "free Si2Cl6's Cl bonded to Si", "eV": {"r²SCAN": -0.97, "HSE06": -0.99, "PBEsol": -0.94}, "initial-state_part_in_r²SCAN_eV": 0.48, "final-state_part_in_r²SCAN_eV": -1.45}], "in_r²SCAN": {"bader_charge_without_and_with_the_hole_e": [-0.72, -0.03], "species'_gain_of_bader_electrons_with_the_hole": 0.23, "correction_for_the_hole's_images_already_included_eV": 2.07}}, {"line": "Cl 2p3/2", "atom": "Cl3", "which_is": "Cl in Si2Cl6, bonded to Si, and to Si of the surface", "atoms_like_it_with_itself": 2, "bond_lengths_ang": {"Si": [2.18], "surface Si": [2.19]}, "height_over_the_clean_face's_outermost_heavy_atom_ang": 1.4, "binding_energy_eV": {"r²SCAN": 205.97, "HSE06": 205.96, "PBEsol": 205.93}, "shifts": [{"from": "free Si2Cl6's Cl bonded to Si", "eV": {"r²SCAN": -0.49, "HSE06": -0.5, "PBEsol": -0.5}, "initial-state_part_in_r²SCAN_eV": 0.99, "final-state_part_in_r²SCAN_eV": -1.48}], "in_r²SCAN": {"bader_charge_without_and_with_the_hole_e": [-0.76, -0.09], "species'_gain_of_bader_electrons_with_the_hole": 0.23, "correction_for_the_hole's_images_already_included_eV": 2.07}}, {"line": "Cl 2p3/2", "atom": "Cl4", "which_is": "Cl in Si2Cl6, bonded to Si", "atoms_like_it_with_itself": 1, "bond_lengths_ang": {"Si": [2.2]}, "height_over_the_clean_face's_outermost_heavy_atom_ang": 3.5, "binding_energy_eV": {"r²SCAN": 203.65, "HSE06": 203.62, "PBEsol": 203.71}, "shifts": [{"from": "free Si2Cl6's Cl bonded to Si", "eV": {"r²SCAN": -2.81, "HSE06": -2.84, "PBEsol": -2.71}, "initial-state_part_in_r²SCAN_eV": -1.48, "final-state_part_in_r²SCAN_eV": -1.33}], "in_r²SCAN": {"bader_charge_without_and_with_the_hole_e": [-0.73, 0.0], "species'_gain_of_bader_electrons_with_the_hole": 0.21, "correction_for_the_hole's_images_already_included_eV": 2.32}}, {"line": "Cl 2p3/2", "atom": "Cl5", "which_is": "Cl in Si2Cl6, bonded to Si", "atoms_like_it_with_itself": 2, "bond_lengths_ang": {"Si": [2.09]}, "height_over_the_clean_face's_outermost_heavy_atom_ang": 2.6, "binding_energy_eV": {"r²SCAN": 204.75, "HSE06": 204.74, "PBEsol": 204.74}, "shifts": [{"from": "free Si2Cl6's Cl bonded to Si", "eV": {"r²SCAN": -1.71, "HSE06": -1.73, "PBEsol": -1.68}, "initial-state_part_in_r²SCAN_eV": -0.55, "final-state_part_in_r²SCAN_eV": -1.16}], "in_r²SCAN": {"bader_charge_without_and_with_the_hole_e": [-0.73, 0.01], "species'_gain_of_bader_electrons_with_the_hole": 0.19, "range_of_the_like_atoms'_initial-state_shifts_from_this_one_eV": [0.0, 0.22], "correction_for_the_hole's_images_already_included_eV": 2.22}}, {"line": "Si 2p3/2", "atom": "Si6", "which_is": "surface Si bonded to 3 N, and to Cl of the species", "atoms_like_it_with_itself": 1, "bond_lengths_ang": {"N": [1.6, 1.73, 1.77], "species Cl": [2.19]}, "height_over_the_clean_face's_outermost_heavy_atom_ang": -0.3, "binding_energy_eV": {"r²SCAN": 106.91, "HSE06": 106.97, "PBEsol": 106.82}, "shifts": [{"from": "the substrate's own line", "eV": {"r²SCAN": 0.1, "HSE06": 0.15, "PBEsol": 0.09}, "initial-state_part_in_r²SCAN_eV": 0.15, "final-state_part_in_r²SCAN_eV": -0.05}], "in_r²SCAN": {"bader_charge_without_and_with_the_hole_e": [3.0, 2.82], "correction_for_the_hole's_images_already_included_eV": 1.94}}, {"line": "Si 2p3/2", "atom": "Si7", "which_is": "surface Si bonded to 3 N, and to Cl of the species", "atoms_like_it_with_itself": 2, "bond_lengths_ang": {"N": [1.7, 1.73, 1.76], "species Cl": [2.08]}, "height_over_the_clean_face's_outermost_heavy_atom_ang": -0.3, "binding_energy_eV": {"r²SCAN": 107.85, "HSE06": 107.89, "PBEsol": 107.7}, "shifts": [{"from": "the substrate's own line", "eV": {"r²SCAN": 1.04, "HSE06": 1.08, "PBEsol": 0.97}, "initial-state_part_in_r²SCAN_eV": 1.1, "final-state_part_in_r²SCAN_eV": -0.06}], "in_r²SCAN": {"bader_charge_without_and_with_the_hole_e": [3.04, 2.85], "range_of_the_like_atoms'_initial-state_shifts_from_this_one_eV": [0.0, 0.05], "correction_for_the_hole's_images_already_included_eV": 1.96}}, {"line": "N 1s", "atom": "N8", "which_is": "surface N bonded to 2 Si, and to Si of the species", "atoms_like_it_with_itself": 2, "bond_lengths_ang": {"Si": [1.69, 1.8], "species Si": [1.94]}, "height_over_the_clean_face's_outermost_heavy_atom_ang": -0.1, "binding_energy_eV": {"r²SCAN": 402.81, "HSE06": 402.87, "PBEsol": 402.96}, "shifts": [{"from": "the substrate's own line", "eV": {"r²SCAN": 0.18, "HSE06": 0.21, "PBEsol": 0.15}, "initial-state_part_in_r²SCAN_eV": 0.46, "final-state_part_in_r²SCAN_eV": -0.28}], "in_r²SCAN": {"bader_charge_without_and_with_the_hole_e": [-2.23, -1.69], "range_of_the_like_atoms'_initial-state_shifts_from_this_one_eV": [0.0, 0.27], "correction_for_the_hole's_images_already_included_eV": 1.99}}], "agreement_of_the_functionals": {"shifts_whose_sign_they_agree_on": 8, "shifts_whose_sign_they_disagree_on": 0, "other_shifts_within_0.1_eV_of_zero_in_one_or_more": 1, "their_mean_span": "0.08 eV, or 7% of the shifts' mean size"}, "clean_face's_top_atoms'_binding_energies_in_r²SCAN_eV": ["N bonded to 3 Si, 0.0 Å deep: 404.16", "Si bonded to 3 N, 0.5 Å deep: 107.24", "N bonded to 2 Si, 0.2 Å deep: 401.74", "Si bonded to 4 N, 1.6 Å deep: 106.64", "N bonded to 3 Si, 1.7 Å deep: 402.12", "N bonded to 3 Si, 1.7 Å deep: 402.98"], "structure": {"about": "In Å, with z along the outward normal. The atoms with lines are numbered, and the rest of the species and the slab's nearest atoms follow.", "cell_ang": [[13.158, 0.0, 0.0], [-6.579, 11.395, 0.0], [0.0, 0.0, 21.0]], "atoms": ["Si1 0.00 0.00 0.00", "Cl2 -1.37 -2.07 0.13", "Cl3 -3.87 1.77 0.02", "Cl4 -2.12 0.67 2.20", "Cl5 -1.24 3.49 1.22", "Si6 -4.16 0.43 -1.68", "Si7 -0.30 -2.15 -1.64", "N8 -1.49 2.42 -1.48", "Si -1.71 1.68 0.30", "Cl 1.08 -0.74 1.59", "Cl 1.35 1.79 -0.07", "N -3.44 -1.01 -1.63", "Si 0.17 2.64 -1.68", "N -1.22 -2.14 -3.06", "N -3.68 1.39 -3.04", "N 0.52 -0.63 -1.55", "N 0.80 -3.50 -1.41", "N -5.91 0.35 -1.40", "Si -2.55 2.69 -2.92", "N 0.66 1.79 -3.07", "N 3.36 2.88 -1.63", "Si -0.05 -4.95 -1.83", "Si -4.07 0.54 -4.51", "N 0.84 4.23 -1.45", "Si -0.27 -2.07 -4.51", "Si -2.97 -1.84 -2.98", "Si -6.70 1.80 -1.84", "Si -6.70 -1.11 -1.83", "N -5.93 3.19 -1.60", "N -1.63 2.68 -4.45", "N -3.56 4.10 -2.91", "N -1.63 -4.87 -1.61", "Si 1.24 0.15 -2.99", "Si 2.46 -3.50 -1.84", "Si 2.53 4.22 -1.86"]}, "run_times": ["the ground state of a slab in VASP, in PBEsol and then r²SCAN and then HSE06, with its answer to a field (131 atoms): 1,215 s on 16 vCPUs (Intel Xeon).", "a core hole of a slab in VASP, in PBEsol and then r²SCAN and then HSE06, 8 runs (131 atoms): 706 to 1,112 s each on 16 vCPUs (AMD EPYC, Intel Xeon)."]}